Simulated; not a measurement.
{"formula": "Nb2Ir2GaSb", "space_group": "I-42d", "property": "Pockels effect", "method": {"name": "r²SCAN perturbation theory for χ⁽²⁾, the Raman tensors, the Born charges and the vibrations at Γ, in a clamped cell at 0 K and at low optical frequency", "program": "The DFT code, with our own scripts for combining those by Veithen, Gonze and Ghosez's formula", "known_error": "The error of these figures isn't known, since our tests against measurement counted no such run."}, "notes": ["The values leave out spin–orbit coupling.", "The remaining notes are on the crystal's structure and ground state.", "In an intermetallic compound, boride, carbide or silicide of a transition metal, the gap in r²SCAN can be too wide as well as too narrow."], "caution": "Some of these results are doubtful; see the notes after them.", "structure": {"cell": {"a": 6.107, "c": 12.198}, "sites": [["Nb", "8c", 0, 0, 0.2445], ["Ir", "8d", 0.2458, 0.25, 0.125], ["Ga", "4a", 0, 0, 0], ["Sb", "4b", 0, 0, 0.5]], "relaxed_in": "r²SCAN", "starting_structure": "a calculated one from the Open Quantum Materials Database"}, "values": {"largest_r_pm_per_V": null, "largest_n3r_pm_per_V": null, "largest_n3r_over_the_permittivity_along_the_field_pm_per_V": null}, "ground_state": {"method": "r²SCAN", "program": "dft", "energy_above_hull_meV_per_atom": 0, "magnetic_order": "none"}, "notes_on_the_results": {"notes": ["This run failed a check, so its figures are only in these notes, as calculated, and aren't given as values. In r²SCAN the least direct gap is only 0.55 eV, under our limit of 0.7 eV, below which a response of third order depends strongly on the gap, and may not be converged.", "The electrons' response keeps r²SCAN's own gap, which is about 0.5 eV on its k-mesh, though a mesh can miss the band edges. The cell is clamped, as above its acoustic resonances, so the part that a piezoelectric strain adds is left out.", "r in pm/V, with its electrons' and its ions' parts in brackets, and x, y and z along a, b and c: r₄₁ = +2.43 (+1.64, +0.78), r₆₃ = +2.31 (+1.63, +0.69), and symmetry gives the rest.", "The largest coefficient for any polarisation of the light and direction of the field is 2.76 pm/V, for light polarised at θ = 54° from z and φ = 45° from x, and a field at θ = 57° from z and φ = 45° from x. The clamped permittivity along that field is 29.4.", "Of that coefficient, taken as positive, the electrons give +1.89 pm/V and the ions +0.87. The ions' largest parts come from the vibrations at 203 cm⁻¹ (+0.73 pm/V, with its kinetic energy 55% on Nb and 39% on Ir) and 212 cm⁻¹ (+0.20 pm/V, with 41% on Ir, 38% on Nb and 13% on Sb).", "The electrons' refractive index n at low frequency is 4.457 for light polarised across c and 4.435 along it. A field E changes the refractive index n by −n³rE/2.", "The product n³r reaches 243 pm/V, for about the same light and field as r.", "The ratio of n³r to the clamped permittivity along the field reaches 8.27 pm/V, for about the same light and field as r."]}, "run_times": {"this_property": ["r²SCAN DFPT Raman tensors and χ⁽²⁾ with their ground state (12 atoms, 4×4×4 k-mesh, 7×7×7 k-mesh for the density and further k-points of its own for the field's response): 5.1 min on 16 vCPUs (AMD EPYC).", "r²SCAN DFPT Γ-point phonons, permittivity and Born charges with their ground state (12 atoms, 200 k-points, further k-points of its own for the field's response): 4.8 min on 16 vCPUs (Intel Xeon).", "Together these used 2.6 vCPU-hours."]}}